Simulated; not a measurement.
{"formula": "Ga(IO3)3", "space_group": "P6_3", "property": "band gap under pressure", "method": {"name": "r²SCAN, from cells of slightly less and more volume with the shape and atoms relaxed, at 0 K", "program": "dft", "known_error": "In our tests of r²SCAN on nine mostly stiff crystals without moments, the gap's dE/d ln V was on average 1.0 eV from the measured one and its dE/dP 7 meV per GPa, though a soft crystal's error per GPa can be many times that."}, "notes": ["The slopes leave out spin–orbit coupling, which can change them.", "The remaining notes are on the crystal's structure and ground state.", "The gap in r²SCAN is typically 20 to 30% too narrow, by our tests."], "structure": {"cell": {"a": 9.128, "c": 5.308}, "sites": [["Ga", "2b", "1/3", "2/3", 0], ["I", "6c", 0.0226, 0.3364, 0.642], ["O", "6c", 0.0482, 0.2207, 0.8928], ["O", "6c", 0.127, 0.5498, 0.7894], ["O", "6c", 0.1915, 0.7128, 0.2283]], "relaxed_in": "r²SCAN", "starting_structure": "a measured one from the Crystallography Open Database"}, "values": {"gap_slope_with_pressure_meV_per_GPa": -45.7, "gap_slope_with_log_volume_eV": 1.58, "least_direct_gap_slope_with_log_volume_eV": 1.58, "hydrostatic_bulk_modulus_GPa": 34.6}, "ground_state": {"method": "r²SCAN", "program": "dft", "energy_above_hull_meV_per_atom": 0, "band_gap_eV": 3.96, "band_gap_with_spin_orbit_eV": 3.9, "magnetic_order": "none"}, "notes_on_the_results": {"notes": ["With 2% less and more volume (steps of 0.02 in ln V), and the shape and atoms relaxed, the pressure changes by +0.73 and −0.65 GPa, which is a bulk modulus of 34.6 GPa. Each 1% of volume changes a by 0.12% and c by 0.76%.", "The r²SCAN gap changes by −30 meV when squeezed and by +33 meV when stretched, so dE/d ln V is 1.58 eV and dE/dP is −45.7 meV per GPa.", "The least direct gap changes by −31 meV when squeezed and by +32 meV when stretched, so its dE/d ln V is 1.58 eV and its dE/dP is −45.6 meV per GPa."]}, "run_times": {"this_property": ["r²SCAN relaxation in a fixed cell, 5 runs (26 atoms, 112 k-points): from 21 s (4 steps) to 38 s (6 steps) on 16 vCPUs (AMD EPYC), summing to 2.4 min.", "r²SCAN single point with band energies, 3 runs (26 atoms, 45 k-points, bands at 28 k-points): 8 to 15 s each on 16 vCPUs (AMD EPYC), summing to 37 s.", "Together these used 47 vCPU-minutes."]}}